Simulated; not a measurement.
{"formula": "K(IF5)2(HF2)", "space_group": "I4/mcm", "property": "vacancy", "of": {"defect": "H vacancy", "charge": 0}, "method": {"name": "r²SCAN supercell, relaxed in a fixed cell", "program": "dft", "known_error": "In 25 pure metals the vacancy's energy was 0.3 eV from the measured one on average and up to 1.1 eV off, and five vacancies other than O's in compounds with a gap were 0.2 to 1.1 eV too low; no alloy or metallic compound was checked, and of magnetic compounds only two oxides, whose O vacancies were 0.3 and 0.9 eV too high."}, "notes": ["It is in a supercell of 128 atoms that repeats every 13.9 Å.", "In the compound the chemical potential of H is at most its element's, and wherever it is lower, the vacancy costs less by as much.", "Only the neutral defect was calculated, though in a crystal with a gap a charged one may cost less.", "The values leave out spin–orbit coupling.", "The remaining notes are on the crystal's structure and ground state.", "The gap of a halide in r²SCAN is typically 25 to 35% too narrow, by our tests.", "With spin–orbit coupling a gap in r²SCAN is usually too narrow, so it needn't be nearer the real one than the gap without."], "structure": {"cell": {"a": 9.812, "c": 10.586}, "sites": [["K", "4a", 0, 0, 0.25], ["H", "4b", 0, 0.5, 0.25], ["I", "8h", 0.157, 0.657, 0], ["F", "8g", 0, 0.5, 0.1422], ["F", "8h", 0.2907, 0.7907, 0], ["F", "32m", 0.0834, 0.2215, 0.3749]], "relaxed_in": "r²SCAN", "starting_structure": "a measured one from the Crystallography Open Database"}, "values": {"formation_energy_with_its_atom_put_in_its_element_eV": 3.97, "the_same_with_no_atom_moved_eV": 3.99, "element_as": "H₂ molecules", "change_of_net_moment_muB": 1.0}, "ground_state": {"method": "r²SCAN", "program": "dft", "energy_above_hull_meV_per_atom": 0, "magnetic_order": "none"}, "notes_on_the_results": {"notes": ["Relaxing moves the nearest atoms: 2 F by 0.51 Å outwards. The distances that shorten by 0.4 Å or more, to under 3.6 Å, are 2 F–F from 3.01 to 2.55 Å.", "The crystal's gap in r²SCAN is 5.36 eV, and the vacancy leaves 3.0 electrons in it, about 0.3 eV above the valence band, and 1.0 electrons in it, about 0.7 eV above the valence band, and 1.0 empty states in it, about 0.7 eV above the valence band. Further filled levels lie up to about 0.2 eV above the valence band.", "A learned potential (PET-OMat) gave DFT its first guess, and found no other low minimum by pushing the atoms around this vacancy. From the undistorted crystal, DFT reached the same energy."]}, "run_times": {"this_property": ["The learned potential PET-OMat, relaxations of a supercell with a vacancy (127 atoms, 1 defect position): 5.9 min on 16 vCPUs (AMD EPYC).", "r²SCAN relaxation in a fixed cell, 5 runs (4 k-points): from 31 s (128 atoms, 6 steps) to 78 s (127 atoms, 16 steps) on 16 vCPUs (AMD EPYC), summing to 4.6 min.", "r²SCAN single point, 7 runs: from 24 s (128 atoms, 2×2×2 k-mesh) to 48 s (127 atoms, 2×2×2 k-mesh, spin-polarised) on 16 vCPUs (AMD EPYC), summing to 4.7 min.", "r²SCAN single point, 2 runs (32 atoms): 11 s (16 k-points) and 12 s (32 k-points) on 4 vCPUs (AMD EPYC).", "Together these used 4.1 vCPU-hours.", "Its runs, timed or not, include those on the perfect crystal, but not any shared ones behind its element's energy."]}}